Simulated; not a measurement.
{"formula": "Mg3MoO6", "space_group": "R-3", "property": "elastic stiffness", "method": {"name": "r²SCAN, from the stresses under strains of about 1% with the atoms relaxed, at 0 K", "program": "dft", "known_error": "In our tests of r²SCAN on semiconductors and insulators without moments, the bulk modulus was typically 6% from the measured one (167 crystals), and the shear modulus 4%, mostly too high (57)."}, "notes": ["The constants are the independent ones, in Voigt's notation, with x along a and y in the plane of a and b.", "The first three moduli are a polycrystal's, as Hill's means of Reuss's and Voigt's bounds, and they give the sound speeds and the Debye temperature. The hydrostatic bulk modulus is a single crystal's, in the limit of zero pressure. The minimum conductivity is Cahill's estimate of what vibrations alone would carry in the same solid fully disordered, at high temperature, and isn't the crystal's.", "An elastically stable crystal can still have unstable vibrations.", "The remaining notes are on the crystal's structure and ground state.", "The gap in r²SCAN is typically 20 to 30% too narrow, by our tests."], "caution": "The crystal's structure or ground state is in some doubt; see the notes after the results.", "structure": {"cell": {"a": 8.607, "c": 10.115}, "sites": [["Mg", "18f", 0.0429, 0.2701, 0.2063], ["Mo", "3a", 0, 0, 0], ["Mo", "3b", 0, 0, 0.5], ["O", "18f", 0.0214, 0.1865, 0.8861], ["O", "18f", 0.0241, 0.1975, 0.3971]], "relaxed_in": "r²SCAN", "starting_structure": "a calculated one from the Alexandria database"}, "values": {"bulk_modulus_GPa": 146, "shear_modulus_GPa": 71.7, "young_modulus_GPa": 185, "poisson_ratio": 0.29, "elastically_stable": true, "elastic_constants_GPa": {"C11": 256, "C12": 100, "C13": 98.6, "C33": 211, "C44": 78.7, "C14": -9.4, "C15": 24.7}, "density_g_per_cm3": 4.07, "hydrostatic_bulk_modulus_GPa": 145, "bulk_modulus_bounds_GPa": [145, 146], "shear_modulus_bounds_GPa": [68.1, 75.4], "universal_anisotropy_index": 0.55, "bulk_over_shear_modulus": 2.03, "young_moduli_along_x_y_z_GPa": [181, 181, 157], "linear_compressibilities_along_x_y_z_per_TPa": [2.02, 2.02, 2.85], "longitudinal_sound_speed_km_per_s": 7.71, "transverse_sound_speed_km_per_s": 4.2, "mean_sound_speed_km_per_s": 4.68, "debye_temperature_K": 631, "minimum_lattice_thermal_conductivity_W_per_m_K": 1.8}, "ground_state": {"method": "r²SCAN", "program": "dft", "energy_above_hull_meV_per_atom": 61, "magnetic_order": "none"}, "notes_on_the_results": {"notes": ["The remaining notes are on the crystal's structure and ground state.", "Another structure of this formula, one from Alexandria in space group R3, lies 17 meV per atom below the crystal."]}, "run_times": {"this_property": ["r²SCAN relaxation in a fixed cell for the elastic constants, 5 runs (20 atoms, 108 k-points): from 10 s (2 steps) to 23 s (5 steps) on 16 vCPUs (AMD EPYC), summing to 88 s."]}}